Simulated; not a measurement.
{"material": "Hf0.5Zr0.5O2 with Al on 6.25% of the cation sites and compensating vacancies on 1.56% of the O sites, as a (001) film at +3% biaxial strain", "wanted": "its permittivity, stiffness and piezoelectric constants", "series": ["Hf0.5Zr0.5O2 with 2 Al on cation sites and 1 anion vacancy, in a cell of 32 formula units, as a (001) film: the strain changes", "Fluorite oxides with 2 Al on cation sites and 1 anion vacancy, in a cell of 32 formula units, as a (001) film at +3% strain: the host changes", "Hf0.5Zr0.5O2 with 2 X on cation sites and 1 anion vacancy, in a cell of 32 formula units, as a (001) film at +3% strain: the element X changes"], "method": "Plane-wave PAW DFT in our DFT code, at 0 K, in a neutral periodic cell of 32 formula units, Hf15Zr15Al2O63, with a smooth cutoff centred at 570 eV (510 in HSE06). Structures were searched with the learned potential PET-MAD, and relaxed on the forces of r²SCAN+rVV10. The cations are in one fixed quasi-random arrangement. Vacancies and guest anions are on the lowest sites that a search of each stress-free phase found. The search for the tetragonal phase leans against forms in which Hf and Zr lose their eighth bond, so such a form can lie lower. The film is a bulk cell with no surfaces, whose plane is held at this strain from the same composition's stress-free polar phase (positive is tensile). It can stretch and shear out of that plane. The other phases are clamped to that plane, each in the lowest of the orientations that fit it best. One that wasn't found may last in an orientation that fits less well. Values in r²SCAN, PBEsol and LDA are each relaxed again in that functional, on its own lattice. Gaps are between the last filled and the first empty level on four k-points that include Γ, after a search for lower electronic states, and HSE06's are on the r²SCAN+rVV10 structures. Optical permittivities and Born charges are by perturbation theory, on k-points that our DFT code refines. The ions' harmonic response, the stiffness and the Berry phases are by finite differences on the k-point (¼, ¼, ¼).", "definitions": "Permittivities are relative and at fixed strain, stiffnesses are at fixed field, and piezoelectric constants are the proper ones. All are those of one domain, with no part from moving walls, hopping defects or a change of phase. Axes 1, 2 and 3 are x, y and z, which lie along or near each cell's a, b and c. In the polar phase a is the long axis, and c points along the polarisation as counted from the fluorite structure. The tetragonal phase has a cell like the fluorite's, and its fourfold axis is that of its largest shift, which is usually a. d33f is along the normal of the film, with the plane across it clamped. A mean is a third of the trace. Stiffnesses are the slopes of the stress in the strained state, and C13 is that of σ3. The effective polar frequency is that at which one vibration with all the Born charges' strength would give the ions' part of the permittivity. The shifts are means along axis 3, for a field or a strain along it, and linearity is tested only there. Coordinations are Hoppe's effective ones.", "known_errors": ["Mean errors of r²SCAN+rVV10 against measurements at room temperature, with marks that were set beforehand: monoclinic and polar fluorites' static permittivity, 17% on 4 values (mark 25%); bulk yttria-stabilised zirconia's static permittivity, 21% on 4 values (mark 20%) and 44% on 1 change with doping, which misses; doped tetragonal and cubic films' static permittivity, 41% on 6 values (mark 25%), which misses; yttria-stabilised zirconia's optical permittivity, 9% on 1 value (mark 10%).", "For HfO2 and its alloys alone, the sizes were off by these amounts: static permittivity −31 to +145% (8 values).", "For ZrO2 and its alloys alone, the sizes were off by these amounts: static permittivity −11 to +27% (6 values); optical permittivity +9% (1 value).", "Laboratories differ by up to about half on these permittivities. Stiffnesses, piezoelectric constants, strained films and uncompensated vacancies weren't checked against measurements.", "Against denser k-meshes, in one or two doped cells, the semilocal permittivities, stiffnesses and e33 moved by 0.2% at most, and the shears' e by under 2%, but the one k-point splits tetragonal HfO2's two equal principal values by up to 6%.", "In 16 polar cells VASP, along our DFT code's patterns of shifts, differed on average by 2.9% in the ions' part of ε33, 3.7% in e33 and 0.6% in C33.", "In 3 doped hafnias, the standard deviation between two or three quasi-random arrangements was 0 to 2% in the monoclinic phase's mean static permittivity, 1 to 5% in the polar one's, 18 to 39% in the tetragonal one's and 7 to 43% in e33.", "In 5 doped zirconias, the standard deviation between two or three quasi-random arrangements was 0 to 1% in the monoclinic phase's mean static permittivity, 1 to 10% in the polar one's, 2 to 7% in the tetragonal one's and 3 to 32% in e33."], "phases": {"polar orthorhombic (Pca2₁)": {"not_found": "It distorted past our own limits for counting it as that phase, or changed its variant. It ended 0.35 Å rms from the pure polar phase, with 8 atoms over 0.7 Å from its sites, and 44% of the way to the monoclinic phase."}, "tetragonal (P4₂/nmc)": {"not_found": "It distorted past our own limits for counting it as that phase. It ended 0.53 Å rms from the pure tetragonal phase, with 4 atoms over 0.7 Å from its sites, and 19% of the way to the antipolar phase."}, "monoclinic (P2₁/c)": {"orientation": "It has its long axis (when stress-free) in the film's plane and its twofold axis in the film's plane.", "mean_static_permittivity": {"r²SCAN+rVV10": 18.4, "r²SCAN": 18.7, "PBEsol": 19.2, "LDA": 18.3}, "static_permittivity_normal_to_the_film": {"r²SCAN+rVV10": 20.2, "r²SCAN": 20.4, "PBEsol": 21.1, "LDA": 20.2}, "static_permittivity's_principal_values": {"r²SCAN+rVV10": [15.8, 18.8, 20.6], "r²SCAN": [16.1, 19.1, 20.9], "PBEsol": [16.5, 19.6, 21.4], "LDA": [15.7, 18.7, 20.3]}, "mean_optical_permittivity": {"r²SCAN+rVV10": 4.59, "r²SCAN": 4.57, "PBEsol": 4.98, "LDA": 4.99}, "gap_eV": {"r²SCAN+rVV10": 4.3, "r²SCAN": 4.34, "PBEsol": 3.75, "LDA": 3.7, "HSE06": 5.4}, "lattice_constants_A": {"r²SCAN+rVV10": [5.397, 5.169, 5.084], "r²SCAN": [5.418, 5.181, 5.099], "PBEsol": [5.387, 5.165, 5.081], "LDA": [5.334, 5.127, 5.037]}, "what_explains_them_in_r²SCAN+rVV10": {"angles_deg": [90.2, 99.5, 90.0], "volume_per_cation_site_A3": 34.97, "density_g_per_cm3": 7.578, "by_element": {"Al": {"coordination": 5.0, "bond_A": 1.916, "bader_charge_e": 2.59, "mean_born_charge_e": 3.32, "shift_against_O_pm_per_MV_per_cm": 0.52}, "Hf": {"coordination": 6.5, "bond_A": 2.125, "bader_charge_e": 2.72, "mean_born_charge_e": 5.1, "shift_against_O_pm_per_MV_per_cm": 0.63}, "Zr": {"coordination": 6.4, "bond_A": 2.133, "bader_charge_e": 2.68, "mean_born_charge_e": 5.19, "shift_against_O_pm_per_MV_per_cm": 0.64}, "O": {"coordination": 3.3, "bond_A": 2.116, "bader_charge_e": -1.37, "mean_born_charge_e": -2.55}}, "mean_stress_in_the_plane_GPa": 4.2, "vacancies'_and_guest_anions'_sites": [{"what": "anion vacancy", "bonded_sites": ["Al", "Hf", "Zr"], "nearest_dopant_A": 2.1}], "effective_polar_frequency_per_cm": 340, "ions'_part_of_the_permittivity_33": {"linear": 15.5, "between fields of ±1 MV/cm": 15.5}}}}, "r²SCAN+rVV10_structure_of_the_monoclinic_phase": {"cell_A": [[10.795, 0.0, 0.0], [0.0, 10.339, 0.0], [-1.678, -0.037, 10.028]], "fractional_positions": {"Al": "0.9653 0.0147 0.9956; 0.2423 0.1997 0.5349", "Hf": "0.9789 0.5242 0.0169; 0.0192 0.7811 0.2310; 0.9763 0.5226 0.5129; 0.0186 0.2694 0.7500; 0.2772 0.4948 0.2213; 0.2585 0.4715 0.7313; 0.5207 0.2704 0.2352; 0.5198 0.7733 0.2373; 0.4828 0.0206 0.5125; 0.4720 0.5144 0.5078; 0.5145 0.2657 0.7346; 0.7287 0.7294 0.0132; 0.7750 0.9794 0.2354; 0.7698 0.4790 0.2356; 0.7706 0.9761 0.7362", "Zr": "0.0134 0.2579 0.2351; 0.9896 0.0332 0.5119; 0.0147 0.7749 0.7352; 0.2306 0.2215 0.0164; 0.2284 0.7341 0.0054; 0.2681 0.9867 0.2419; 0.2244 0.7262 0.5092; 0.2719 0.9758 0.7361; 0.4827 0.0185 0.0122; 0.4801 0.5166 0.0050; 0.5175 0.7662 0.7324; 0.7338 0.2251 0.0079; 0.7306 0.2296 0.5113; 0.7284 0.7281 0.5125; 0.7647 0.4789 0.7385", "O": "0.1644 0.1525 0.1834; 0.1160 0.3911 0.1326; 0.1385 0.6365 0.1470; 0.0999 0.9092 0.0989; 0.0809 0.1827 0.4197; 0.0452 0.6664 0.4047; 0.1967 0.8383 0.3387; 0.1487 0.1280 0.6552; 0.0955 0.3870 0.6167; 0.1354 0.6252 0.6485; 0.1123 0.8833 0.5968; 0.0514 0.1524 0.9260; 0.1905 0.3412 0.8541; 0.0483 0.6602 0.9054; 0.1917 0.8414 0.8403; 0.3962 0.1254 0.1513; 0.3635 0.3715 0.0952; 0.3886 0.6267 0.1485; 0.3607 0.8702 0.1023; 0.3066 0.0922 0.4207; 0.4280 0.3972 0.3413; 0.2884 0.5740 0.4034; 0.4465 0.9097 0.3445; 0.3943 0.1166 0.6578; 0.3357 0.3479 0.5915; 0.3830 0.6156 0.6450; 0.3626 0.8642 0.5978; 0.3049 0.0865 0.9087; 0.4392 0.4066 0.8336; 0.2990 0.5885 0.9045; 0.4445 0.9013 0.8456; 0.6462 0.1221 0.1505; 0.6113 0.3768 0.0979; 0.6378 0.6217 0.1501; 0.6121 0.8759 0.0995; 0.5583 0.1544 0.4022; 0.6895 0.3473 0.3446; 0.5442 0.6549 0.4033; 0.6962 0.8429 0.3431; 0.6407 0.1206 0.6489; 0.5980 0.3747 0.5963; 0.6335 0.6186 0.6466; 0.6115 0.8762 0.5984; 0.5541 0.1567 0.9049; 0.6906 0.3384 0.8404; 0.5536 0.6558 0.9031; 0.6951 0.8375 0.8411; 0.9007 0.1162 0.1405; 0.8607 0.3689 0.1007; 0.8884 0.6289 0.1522; 0.8587 0.8703 0.0976; 0.8183 0.1065 0.3972; 0.9486 0.4087 0.3449; 0.7988 0.5881 0.4057; 0.9510 0.9190 0.3429; 0.8928 0.1276 0.6508; 0.8535 0.3734 0.6034; 0.8836 0.6292 0.6506; 0.8614 0.8741 0.5967; 0.8060 0.0856 0.9049; 0.9421 0.4056 0.8531; 0.8028 0.5886 0.9102; 0.9449 0.9111 0.8457"}}, "run_times": ["one phase's search with PET-MAD, and its r²SCAN+rVV10 relaxations in our DFT code, 3 runs (95 atoms): 912 to 1,065 s each on 4 vCPUs (AMD EPYC).", "one phase's search with PET-MAD, and its r²SCAN+rVV10 relaxations in our DFT code, 3 runs (95 atoms): 923 to 1,369 s each on 8 vCPUs (AMD EPYC).", "one phase's r²SCAN+rVV10 relaxations in our DFT code as a clamped film, with starts and steps from PET-MAD, 3 runs (95 atoms): 167 to 211 s each on 8 vCPUs (AMD EPYC).", "r²SCAN+rVV10 relaxations and responses to fields and strains, for 1 phase, in our DFT code (95 atoms): 1,328 s on 16 vCPUs (AMD EPYC).", "the phases relaxed again in r²SCAN, in our DFT code, with steps from PET-MAD (95 atoms): 108 s on 8 vCPUs (AMD EPYC).", "r²SCAN relaxations and responses to fields and strains, for 1 phase, in our DFT code (95 atoms): 560 s on 16 vCPUs (Intel Xeon).", "the phases relaxed again in PBEsol, in our DFT code, with steps from PET-MAD (95 atoms): 71 s on 8 vCPUs (AMD EPYC).", "PBEsol relaxations and responses to fields and strains, for 1 phase, in our DFT code (95 atoms): 411 s on 16 vCPUs (Intel Xeon).", "the phases relaxed again in LDA, in our DFT code, with steps from PET-MAD (95 atoms): 129 s on 8 vCPUs (AMD EPYC).", "LDA relaxations and responses to fields and strains, for 1 phase, in our DFT code (95 atoms): 218 s on 16 vCPUs (AMD EPYC).", "HSE06 single points in our DFT code, with a search for lower electronic states (95 atoms): 13 s on one H200."]}